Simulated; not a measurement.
{"formula": "Sc4Rh", "space_group": "I4/m", "property": "electric field gradients and quadrupole couplings", "method": {"name": "r²SCAN", "program": "dft", "known_error": "In our tests on 74 crystals, none a known magnet or with a U, 83 quadrupole couplings lay typically 10% from the measured ones, but small ones can be far off, and in four salts with nearly degenerate d orbitals Fe's Mössbauer splittings were mostly 1.6 to 3 times too large."}, "notes": ["The gradients are for atoms at rest. Vzz is the tensor's principal value of largest size. A coupling is the size of eQVzz/h, for the isotope's tabulated quadrupole moment Q (Stone, IAEA, INDC(NDS)-0833, 2021).", "The gradients are those of the magnetic state, whose order, uneven filling of the orbitals or slight distortion can give a site a gradient or an asymmetry that the structure's symmetry forbids. Where it makes a site's atoms differ, the largest is given. An NQR line leaves out the hyperfine field of that order, which would split it."], "caution": "Some of these results are doubtful; see the notes after them.", "values": {"sites": {"Sc": {"Vzz_1e21_V_per_m2": 1.81, "asymmetry": 0.39, "Vzz_axis": "at right angles to c", "isotope": "45Sc", "quadrupole_coupling_size_MHz": 9.63, "highest_NQR_line_MHz": 2.03}, "Rh": {"Vzz_1e21_V_per_m2": 2.02, "asymmetry": 0.0}}}, "structure": {"cell": {"a": 8.063, "c": 3.322}, "sites": [["Sc", "8h", 0.2361, 0.422, 0], ["Rh", "2a", 0, 0, 0]], "relaxed_in": "r²SCAN", "starting_structure": "a calculated one from the Alexandria database"}, "ground_state": {"method": "r²SCAN", "program": "dft", "energy_above_hull_meV_per_atom": 46, "magnetic_order": "antiferromagnetic"}, "notes_on_the_results": {"notes": ["At Rh, a coarser mesh of k-points may change the gradient by up to a quarter, or by 0.04 × 10²¹ V/m² where it is small.", "The remaining notes are on the crystal's structure and ground state.", "Only some starts reach its moments, and DFT often gives such a metal moments that the real one lacks, so this one's may not be real."]}, "run_times": {"this_property": ["r²SCAN single point with electric field gradients, 2 runs (10 atoms, spin-polarised): 58 s (832 k-points) and 1.7 min (1,700 k-points) on 16 vCPUs (AMD EPYC)."]}}